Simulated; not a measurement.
{"formula": "LiCl", "space_group": "Fm-3m", "property": "sound speeds, the Debye temperature, and rough estimates of the thermal conductivity", "method": {"name": "Christoffel's equation for sound, starting from the crystal as relaxed in PBE+D3", "program": "dft", "run_in": "PBE+D3", "by_quantity": ["Debye temperature, longitudinal speed of sound, transverse speed of sound: PBE+D3, from the elastic constants"], "in_general": "The elastic constants, from strained cells in the ground state's own method, give the speeds and the Debye temperature. Cahill's model gives the conductivity of a glass, and Slack's formula a rough one for the crystal, with no scattering calculated and the anharmonicity guessed from Poisson's ratio. In our test on 51 measured crystals, with r²SCAN's elastic constants, Slack's was typically off by a factor of 2.6, either way. The ground state's own program gives the stresses. Our own scripts fit the elastic constants to them, and apply the published formulas."}, "structure": {"cell": {"a": 5.036}, "sites": [["Li", "4a", 0, 0, 0], ["Cl", "4b", 0.5, 0.5, 0.5]], "relaxed_in": "PBE+D3", "starting_structure": "a measured one from the Crystallography Open Database"}, "values": {"longitudinal_sound_speed_of_a_polycrystal_in_km/s": 5.72, "shear_sound_speed_of_a_polycrystal_in_km/s": 3.43, "Debye_mean_of_the_sound_speeds_in_km/s": 3.79, "highest_sound_speed_in_any_direction_in_km/s": 5.82, "lowest_sound_speed_in_any_direction_in_km/s": 3.25, "acoustic_impedance_of_a_polycrystal_in_MRayl": 12.6, "Debye_temperature_from_the_elastic_constants_in_K": 449, "least_lattice_thermal_conductivity_at_300_K_by_Cahill's_model_in_W/(m_K)": 0.97, "lattice_thermal_conductivity_at_300_K_by_Slack's_formula_in_W/(m_K)": 17.9}, "notes_on_the_results": {"notes": ["Sound, from the elastic constants by the DFT code's PBE+D3: in a polycrystal 5.72 km/s lengthwise and 3.43 in shear, from a bulk modulus of 37.4 GPa, a shear modulus of 26.0 GPa and a density of 2.20 g/cm³. Its acoustic impedance is 12.6 MRayl.", "The three waves' speeds in km/s are 5.57, 3.56 and 3.56 along a. Over all directions they range from 3.25 to 5.82.", "Debye temperature: 449 K, from a mean speed of 3.79 km/s, which is over the single crystal's directions and weights the slowest waves most.", "Cahill's model gives 0.97 W/(m K) at 300 K for the conductivity that its lattice would have as a glass, which is roughly the least that it could have.", "Slack's formula gives 18 W/(m K) at 300 K, for 2 atoms in the primitive cell and a Grüneisen parameter of 1.36, which is only guessed from Poisson's ratio, 0.22. No scattering of phonons was calculated."]}, "run_times": {"this_calculation": ["PBE+D3 relaxation in a fixed cell for the elastic constants, 2 runs (2 atoms, 8×8×8 k-mesh, 1 step): 1 s each on 4 vCPUs (Intel Xeon)."]}}